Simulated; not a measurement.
{"formula": "B4C", "space_group": "R-3m", "property": "the band gap in LAK, TASK, mTASK or HLE17, semilocal stand-ins for a hybrid", "method": {"name": "a meta-GGA made for gaps, starting from the crystal as relaxed in r²SCAN", "program": "VASP 6.6.1", "settings": {"functional": "HLE17"}, "run_in": "HLE17", "in_general": "Each meta-GGA is self-consistent on the ground state's structure and magnetic order, without spin–orbit coupling. In our tests against measured gaps, mean errors for s–p semiconductors and wide-gap insulators were: TASK +0.1 and −0.5 eV, mTASK +0.4 and +0.5, LAK −0.2 and −2.4, HLE17 −0.3 and −1.7, and r²SCAN −0.6 and −2.5. All were low for oxides with empty d shells, and TASK averaged −0.7 in oxides and fluorides. VASP gives the levels, and our own scripts find the band edges. Any check in GPAW calls Libxc through a wrapper of our own for LAK and HLE17, and makes some of its PAW files afresh.", "caveats": ["HLE17's authors scaled its exchange and correlation empirically, partly to match semiconductors' measured band gaps, and this crystal may have been among those used.", "This is the ideal B₁₂(CCC) structure that was first published. Real boron carbide has mostly B₁₁C icosahedra and C–B–C chains, and a model of that is calculated apart."]}, "values": {"band_gap_in_HLE17_in_eV": 1.95, "excess_of_the_least_direct_gap_over_the_band_gap_in_HLE17_in_eV": 0.05}, "structure": {"cell": {"a": 5.632, "c": 12.076}, "sites": [["B", "18h", 0.1079, 0.8921, 0.3861], ["B", "18h", 0.166, 0.834, 0.1404], ["C", "3a", 0, 0, 0], ["C", "6c", 0, 0, 0.1098]], "relaxed_in": "r²SCAN", "starting_structure": "a calculated one from the Materials Project"}, "notes_on_the_results": {"notes": ["Band gap in HLE17, by VASP, on the structure that r²SCAN gave: 1.95 eV, indirect, from a point near k = (0.3, 0, 0.27) to a point near k = (0.54, 0, 0.17). The least direct gap is 2.00 eV, at the zone-boundary point k = (0.5, 0, 0.5). Here k is in the reciprocal axes of the conventional cell.", "Band gap in r²SCAN itself, by our DFT code in the ground state: 1.79 eV, indirect, from a point near k = (0.33, 0, 0.29) to a point near k = (0.54, 0, 0.17)."]}, "run_times": {"this_calculation": ["VASP, HLE17 ground state and band-edge search (15 atoms, 80 k-points): 73 s on 16 vCPUs (AMD EPYC)."]}}